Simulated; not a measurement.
{"formula": "ZrRu2Si2", "space_group": "I4/mmm", "property": "electric field gradients and quadrupole couplings", "method": {"name": "r²SCAN", "program": "dft", "known_error": "In our tests on 74 crystals, 83 quadrupole couplings of various elements lay typically 10% from the measured ones, and within 25% four times in five, though small ones can be far off."}, "notes": ["The gradients are for atoms at rest. Vzz is the tensor's principal value of largest size. A coupling is the size of eQVzz/h, for the isotope's tabulated quadrupole moment Q (Stone, IAEA, INDC(NDS)-0833, 2021)."], "caution": "Some of these results are doubtful; see the notes after them.", "structure": {"cell": {"a": 4.078, "c": 9.329}, "sites": [["Zr", "2a", 0, 0, 0], ["Ru", "4d", 0, 0.5, 0.25], ["Si", "4e", 0, 0, 0.3732]], "relaxed_in": "r²SCAN", "starting_structure": "a calculated one from the Open Quantum Materials Database"}, "values": {"sites": {"Zr": {"Vzz_1e21_V_per_m2": -9.05, "asymmetry": 0.0, "isotope": "91Zr", "quadrupole_coupling_size_MHz": 38.5, "highest_NQR_line_MHz": 11.6}, "Ru": {"Vzz_1e21_V_per_m2": 5.66, "asymmetry": 0.0, "Vzz_axis": "along c", "isotope": "101Ru", "quadrupole_coupling_size_MHz": 62.9, "highest_NQR_line_MHz": 18.9}, "Si": {"Vzz_1e21_V_per_m2": 0.78, "asymmetry": 0.0}}}, "ground_state": {"method": "r²SCAN", "program": "dft", "energy_above_hull_meV_per_atom": 26, "magnetic_order": "none"}, "notes_on_the_results": {"notes": ["By Löwdin's projections, Ru's d orbitals hold 7.56 electrons, and dxy + dx²−y² − (dxz + dyz)/2 − dz² is −0.10, with z along the axis of Vzz. These counts move charge from anions to cations, so they compare only between sites with like neighbours, and to about 0.03 electron. A positive imbalance makes Vzz more positive, but uneven p orbitals, which aren't counted, often outweigh it.", "At Zr and Si, a coarser mesh of k-points may change the gradient by up to a quarter, or by 0.04 × 10²¹ V/m² where it is small."]}, "run_times": {"this_property": ["r²SCAN single point with electric field gradients, 2 runs (5 atoms): 14 s (3,087 k-points) and 20 s (4,800 k-points) on 4 vCPUs (AMD EPYC).", "r²SCAN single point (5 atoms, 1,152 k-points): 9 s on 4 vCPUs (AMD EPYC).", "Together these used 2.9 vCPU-minutes."]}}